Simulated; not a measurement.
{"formula": "SrRh2P2", "space_group": "I4/mmm", "property": "core-level shift in X-ray photoemission", "of": {"line": "Rh 3d", "reference": "rhodium, in space group 225"}, "method": {"name": "r²SCAN without spin–orbit coupling, with a core electron lifted to the Fermi level on one atom in a supercell of 45 atoms, and the valence electrons relaxed (ΔSCF). Our own script subtracts the reference crystal's result", "program": "VASP 6.6.1", "known_error": "In our tests on 43 lines of metals it missed the measured shifts by 0.3 eV on average, and Pd's and Pt's in intermetallics were about 0.6 too high."}, "notes": ["A positive shift is a higher binding energy than the reference's. The initial-state part is from the level's depth in the ground state, and the screening part is positive where the hole is screened less well than in the reference. Satellites, vibrations and surfaces are left out.", "The level's depth is from the crystal's own cell, and the screening part from two runs of the supercell with the same settings, with the hole and without. There the hole's atom is a species of its own, and the others may have softer PAW files.", "The reference was calculated at its measured structure.", "The remaining notes are on the crystal's structure and ground state.", "A real form can lie above another if it is made at high pressure or temperature. DFT can also misrank two forms, as r²SCAN puts rutile above anatase, and hcp Co above bcc."], "values": {"binding_energy_from_the_fermi_level_eV": 307.83, "binding_energy_shift_eV": 0.63, "initial_state_part_eV": 0.53, "screening_part_eV": 0.1, "counted_from": "the Fermi level", "reference_counted_from": "the Fermi level"}, "structure": {"cell": {"a": 3.927, "c": 11.966}, "sites": [["Sr", "2a", 0, 0, 0], ["Rh", "4d", 0, 0.5, 0.25], ["P", "4e", 0, 0, 0.3574]], "relaxed_in": "r²SCAN", "starting_structure": "a calculated one from the Materials Project"}, "ground_state": {"method": "r²SCAN", "program": "our DFT code", "energy_above_hull_meV_per_atom": 50, "magnetic_order": "none"}, "notes_on_the_results": {"notes": ["The remaining notes are on the crystal's structure and ground state.", "The crystal lies 50 meV per atom above another structure of this formula, one built by analogy with a form of SrIr₂P₂, in space group P3_221."]}, "run_times": {"this_property": ["VASP, r²SCAN ground state with its core levels, 2 runs: 19 s (1 atom, 25×25×25 k-mesh) and 41 s (5 atoms, 972 k-points) on 16 vCPUs (AMD EPYC).", "VASP, r²SCAN ΔSCF core-level binding energy from a ground state and a core-hole run, 2 runs: 7.0 min (27 atoms, 4×4×4 k-mesh) and 9.2 min (45 atoms, 3×3×3 k-mesh) on 16 vCPUs (AMD EPYC).", "Together these used 4.6 vCPU-hours.", "Its runs, timed or not, include those on its reference."]}}